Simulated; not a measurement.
{"formula": "TiNiGa", "space_group": "P6_3/mmc", "property": "relaxed structure and formation energy", "method": {"name": "r²SCAN", "program": "dft", "known_error": "On magnetic metals in our tests, it missed measured formation enthalpies by 0.08 eV per atom and volumes by 2% on average. Its competing phases and elements may have used any of our builds. Put on one zero, their energies agreed within 0.13 meV per atom in nine of ten, but about one magnetic run in fifty ended in another state."}, "notes": ["A learned potential took the relaxation's first steps, and DFT finished it. No distortion of lower symmetry was looked for, except any that an order of spins or orbitals brings, so the crystal may be unstable against one.", "The hull is built from a list of measured and predicted phases of these elements, in the same method. Most of those were relaxed by a learned potential and then loosely by DFT, which in a few left the potential's cell as it was.", "In our tests the cohesive energies of 22 transition metals missed by 0.4 eV per atom on average, and a compound carries its elements' errors in proportion.", "The states at the Fermi level are averaged over about 0.1 eV.", "The formation energy is relative to ω-Ti (lower in r²SCAN than its usual form), ferromagnetic fcc Ni and α-Ga.", "r²SCAN can give a metal moments that are too large, or that the real one lacks, and can choose the wrong order."], "caution": "Some of these results are doubtful; see the notes after them.", "structure": {"cell": {"a": 4.167, "c": 5.419}, "sites": [["Ti", "2a", 0, 0, 0], ["Ni", "2c", "1/3", "2/3", 0.25], ["Ga", "2d", "1/3", "2/3", 0.75]], "relaxed_in": "r²SCAN", "before_relaxation": {"source": "a calculated one from the Alexandria database", "space_group": "P6_3/mmc", "cell": {"a": 4.249, "c": 5.292}, "sites": [["Ti", "2a", 0, 0, 0], ["Ni", "2c", "1/3", "2/3", 0.25], ["Ga", "2d", "1/3", "2/3", 0.75]]}}, "values": {"formation_energy_eV_per_atom": -0.552, "energy_above_hull_meV_per_atom": 29, "cohesive_energy_eV_per_atom": 4.61, "band_gap_eV": 0.0, "states_at_fermi_level_per_eV_per_atom": 0.47, "unenhanced_sommerfeld_coefficient_mJ_per_K2_per_mol_of_atoms": 1.12, "density_g_per_cm3": 7.19, "volume_Å3_per_atom": 13.58, "magnetic_order": "antiferromagnetic", "kind_of_order_is_decided_in_this_method": true, "net_moment_μB_per_formula_unit": 0.0, "dimensions_of_bonding": 3, "is_polar": false, "nearest_neighbours_Å": {"Ni–Ga": 2.41, "Ti–Ti": 2.71}, "neighbours": {"Ti": "2 Ti at 2.71 Å, 6 Ni at 2.76 Å and 6 Ga at 2.76 Å", "Ni": "5 Ga (3 at 2.41 and 2 at 2.71 Å) and 6 Ti at 2.76 Å", "Ga": "5 Ni (3 at 2.41 and 2 at 2.71 Å) and 6 Ti at 2.76 Å"}, "shortest_distances_of_other_pairs_Å": {"Ni–Ni": 3.62, "Ga–Ga": 3.62}, "lowest_mixture_of_other_formulas": [{"formula": "Ni2TiGa", "space_group": "Fm-3m", "share_of_atoms": 0.667, "formation_energy_eV_per_atom": -0.555, "structure_is_from": "the Materials Project"}, {"formula": "TiGa", "space_group": "P4/mmm", "share_of_atoms": 0.333, "formation_energy_eV_per_atom": -0.527, "structure_is_from": "the Materials Project"}], "energy_above_that_mixture_meV_per_atom": -6}, "measured": ["Measured on TiGaNi (P-62m): volume 14.08 Å³/atom (diffraction)."], "notes_on_the_results": {"notes": ["The crystal lies 29 meV per atom above another structure of this formula, a measured one (COD 1522447) in space group P-62m. That structure has a formation energy of −0.580 eV per atom and 13.6 Å³ per atom, and is listed with 9 atoms in its primitive cell. On its own mesh of k-points, that structure's gap is zero in r²SCAN.", "The relaxed crystal is itself among the listed phases, one built by analogy with a form of TiPdGa.", "In its magnetic order, a distortion shifts atoms by up to 0.02 Å, which is averaged out in the structure that is given."]}, "run_times": {"relaxation_and_ground_state": ["The learned potential PET-OMat, first guess at the structure, which DFT may not use (6 atoms): 8 s on 4 vCPUs (Intel Xeon).", "r²SCAN single point, 13 runs: from 6 s (6 atoms, 700 k-points, light settings) to 27 s (12 atoms, 400 k-points, spin-polarised, light settings) on 4 vCPUs (AMD EPYC), summing to 3.0 min.", "r²SCAN single point, 4 runs (12 atoms, spin-polarised): from 14 s (350 k-points, light settings) to 18 s (432 k-points, light settings) on 16 vCPUs (AMD EPYC), summing to 66 s.", "r²SCAN relaxation, 2 runs (6 atoms, 567 k-points): 29 s (5 steps) and 64 s (spin-polarised, 6 steps) on 4 vCPUs (Intel Xeon).", "r²SCAN relaxation (12 atoms, 324 k-points, spin-polarised, 5 steps): 24 s on 16 vCPUs (AMD EPYC).", "r²SCAN single point (6 atoms, 700 k-points, spin-polarised, light settings): 38 s on 4 vCPUs (AMD EPYC).", "r²SCAN single point (12 atoms, 350 k-points, spin-polarised, light settings): 24 s on 16 vCPUs (AMD EPYC).", "r²SCAN single point with band energies (12 atoms, 720 k-points, bands at 128 k-points, spin-polarised): 34 s on 16 vCPUs (AMD EPYC).", "Together these used 61 vCPU-minutes."]}}